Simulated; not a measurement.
{"formula": "C4H6CoO6", "space_group": "P2_1/c", "property": "infrared spectrum", "method": {"name": "r²SCAN+U+rVV10 (U = 2.3 eV on Co), from the harmonic vibrations at Γ and the Born charges, with those charges from Berry phases, and with the electronic permittivity in HSE06", "program": "dft", "known_error": "In our tests of r²SCAN on 200 measured infrared and Raman lines of 41 crystals, half of the frequencies were within 1.6% and nine in ten within 7%, soft ones worst, but no intensity was compared with a measurement; none of those tests was on a magnet."}, "notes": ["In our tests HSE06's electronic permittivity was 5% below the measured one in MnO, and 7 to 25% below PBEsol+U's in four oxides.", "By symmetry, the optical modes are 24Ag + 24Bg, seen in Raman spectra alone; and 26Au + 25Bu, seen in infrared spectra alone.", "Only a few kinds of bond are examined in naming a mode's motion, so it may also stretch others.", "The lines are at their harmonic, transverse frequencies. Stability away from Γ wasn't calculated. Intensities are areas, averaged over directions and for a mole of the formula as it's written. A relative one has the largest as 100, and is null where symmetry forbids the line. Brackets give the direction of the field that is absorbed. Only the main shares of the kinetic energy are given.", "Harmonic stretches of bonds to H lie several per cent above the real ones.", "The remaining notes are on the crystal's structure and ground state.", "In our tests on oxides, the gap in r²SCAN with a U missed measured ones by 0.5 eV on average, and was about as often too wide as too narrow.", "r²SCAN+U+rVV10 can choose the wrong magnetic order, or give one to a crystal that really has none."], "caution": "The crystal's structure or ground state is in some doubt; see the notes after the results.", "structure": {"cell": {"a": 5.045, "b": 6.822, "c": 9.13, "beta": 109.6}, "sites": [["Co", "2a", 0, 0, 0], ["H", "4e", 0.2199, -0.0061, 0.4122], ["H", "4e", 0.3447, 0.1882, 0.3231], ["H", "4e", 0.473, 0.2032, 0.0675], ["C", "4e", 0.0966, 0.6957, 0.2144], ["C", "4e", 0.203, 0.1512, 0.3871], ["O", "4e", 0.1959, 0.6125, 0.3453], ["O", "4e", 0.2386, 0.6855, 0.6655], ["O", "4e", 0.2709, 0.2401, 0.0282]], "relaxed_in": "r²SCAN+U+rVV10 (U = 2.3 eV on Co)", "starting_structure": "a measured one from the Crystallography Open Database"}, "values": {"infrared_active_lines": 51, "strongest_line_cm-1": 3163, "its_intensity_km_per_mol": 4532, "total_intensity_km_per_mol": 10617, "highest_polar_longitudinal_frequency_cm-1": 3260, "lines": [{"frequency_cm-1": 89, "symmetry": "Au (∥ b)", "relative_intensity": 0, "raman_active": false, "kinetic_energy": "Co 51%, O 39%"}, {"frequency_cm-1": 99, "symmetry": "Ag", "relative_intensity": null, "raman_active": true, "kinetic_energy": "O 62%, C 34%", "motion": "shifts C₂H₃O₃ groups"}, {"frequency_cm-1": 101, "symmetry": "Ag", "relative_intensity": null, "raman_active": true, "kinetic_energy": "O 46%, C 41%", "motion": "shifts C₂H₃O₃ groups"}, {"frequency_cm-1": 119, "symmetry": "Bg", "relative_intensity": null, "raman_active": true, "kinetic_energy": "O 52%, C 35%"}, {"frequency_cm-1": 119, "symmetry": "Bu (⊥ b)", "relative_intensity": 0, "raman_active": false, "kinetic_energy": "C 32%, O 31%, Co 24%"}, {"frequency_cm-1": 123, "symmetry": "Au (∥ b)", "relative_intensity": 0, "raman_active": false, "kinetic_energy": "C 40%, Co 23%, H 20%"}, {"frequency_cm-1": 133, "symmetry": "Bu (⊥ b)", "relative_intensity": 0, "raman_active": false, "kinetic_energy": "O 38%, Co 27%, C 25%"}, {"frequency_cm-1": 137, "symmetry": "Bg", "relative_intensity": null, "raman_active": true, "kinetic_energy": "O 57%, C 31%", "motion": "turns C₂H₃O₃ groups"}, {"frequency_cm-1": 144, "symmetry": "Bu (⊥ b)", "relative_intensity": 0, "raman_active": false, "kinetic_energy": "O 56%, C 20%", "motion": "turns C₂H₃O₃ groups"}, {"frequency_cm-1": 147, "symmetry": "Bg", "relative_intensity": null, "raman_active": true, "kinetic_energy": "O 80%, C 16%", "motion": "turns C₂H₃O₃ groups"}, {"frequency_cm-1": 159, "symmetry": "Au (∥ b)", "relative_intensity": 0, "raman_active": false, "kinetic_energy": "O 45%, Co 36%", "motion": "turns C₂H₃O₃ groups"}, {"frequency_cm-1": 165, "symmetry": "Ag", "relative_intensity": null, "raman_active": true, "kinetic_energy": "O 52%, C 29%, H 19%"}, {"frequency_cm-1": 181, "symmetry": "Au (∥ b)", "relative_intensity": 0, "raman_active": false, "kinetic_energy": "O 81%"}, {"frequency_cm-1": 183, "symmetry": "Bg", "relative_intensity": null, "raman_active": true, "kinetic_energy": "O 66%, C 29%", "motion": "shifts C₂H₃O₃ groups"}, {"frequency_cm-1": 189, "symmetry": "Ag", "relative_intensity": null, "raman_active": true, "kinetic_energy": "O 64%, C 29%", "motion": "shifts C₂H₃O₃ groups"}, {"frequency_cm-1": 200, "symmetry": "Au (∥ b)", "relative_intensity": 0, "raman_active": false, "kinetic_energy": "O 52%, C 30%", "motion": "shifts C₂H₃O₃ groups"}, {"frequency_cm-1": 205, "symmetry": "Ag", "relative_intensity": null, "raman_active": true, "kinetic_energy": "O 75%, C 17%"}, {"frequency_cm-1": 206, "symmetry": "Bu (⊥ b)", "relative_intensity": 0, "raman_active": false, "kinetic_energy": "O 84%"}, {"frequency_cm-1": 216, "symmetry": "Bg", "relative_intensity": null, "raman_active": true, "kinetic_energy": "O 58%, H 22%, C 19%"}, {"frequency_cm-1": 218, "symmetry": "Bu (⊥ b)", "relative_intensity": 0, "raman_active": false, "kinetic_energy": "O 59%, Co 19%"}, {"frequency_cm-1": 218, "symmetry": "Au (∥ b)", "relative_intensity": 0, "raman_active": false, "kinetic_energy": "O 63%, C 15%"}, {"frequency_cm-1": 220, "symmetry": "Ag", "relative_intensity": null, "raman_active": true, "kinetic_energy": "O 86%", "motion": "turns C₂H₃O₃ groups"}, {"frequency_cm-1": 231, "symmetry": "Bu (⊥ b)", "relative_intensity": 2, "raman_active": false, "kinetic_energy": "Co 62%, O 25%"}, {"frequency_cm-1": 242, "symmetry": "Au (∥ b)", "relative_intensity": 0, "raman_active": false, "kinetic_energy": "O 49%, Co 40%"}, {"frequency_cm-1": 246, "symmetry": "Bg", "relative_intensity": null, "raman_active": true, "kinetic_energy": "O 67%, C 24%"}, {"frequency_cm-1": 294, "symmetry": "Ag", "relative_intensity": null, "raman_active": true, "kinetic_energy": "O 90%", "motion": "turns C₂H₃O₃ groups"}, {"frequency_cm-1": 297, "symmetry": "Bg", "relative_intensity": null, "raman_active": true, "kinetic_energy": "O 86%", "motion": "stretches Co–O"}, {"frequency_cm-1": 302, "symmetry": "Au (∥ b)", "relative_intensity": 1, "raman_active": false, "kinetic_energy": "Co 60%, O 26%"}, {"frequency_cm-1": 311, "symmetry": "Bu (⊥ b)", "relative_intensity": 0, "raman_active": false, "kinetic_energy": "Co 52%, O 32%"}, {"frequency_cm-1": 364, "symmetry": "Bu (⊥ b)", "relative_intensity": 2, "raman_active": false, "kinetic_energy": "O 63%, Co 27%", "motion": "stretches Co–O"}, {"frequency_cm-1": 365, "symmetry": "Au (∥ b)", "relative_intensity": 0, "raman_active": false, "kinetic_energy": "O 60%, Co 32%", "motion": "stretches Co–O"}, {"frequency_cm-1": 410, "symmetry": "Ag", "relative_intensity": null, "raman_active": true, "kinetic_energy": "O 87%", "motion": "bends C₂H₃O₃ groups"}, {"frequency_cm-1": 433, "symmetry": "Bu (⊥ b)", "relative_intensity": 0, "raman_active": false, "kinetic_energy": "O 81%", "motion": "bends C₂H₃O₃ groups"}, {"frequency_cm-1": 449, "symmetry": "Au (∥ b)", "relative_intensity": 3, "raman_active": false, "kinetic_energy": "O 85%", "motion": "bends C₂H₃O₃ groups"}, {"frequency_cm-1": 455, "symmetry": "Bg", "relative_intensity": null, "raman_active": true, "kinetic_energy": "O 95%", "motion": "bends C₂H₃O₃ groups"}, {"frequency_cm-1": 535, "symmetry": "Bg", "relative_intensity": null, "raman_active": true, "kinetic_energy": "O 81%", "motion": "bends C₂H₃O₃ groups"}, {"frequency_cm-1": 537, "symmetry": "Au (∥ b)", "relative_intensity": 0, "raman_active": false, "kinetic_energy": "O 80%", "motion": "bends C₂H₃O₃ groups"}, {"frequency_cm-1": 552, "symmetry": "Ag", "relative_intensity": null, "raman_active": true, "kinetic_energy": "O 84%", "motion": "bends C₂H₃O₃ groups"}, {"frequency_cm-1": 557, "symmetry": "Bu (⊥ b)", "relative_intensity": 2, "raman_active": false, "kinetic_energy": "O 75%, C 16%", "motion": "bends C₂H₃O₃ groups"}, {"frequency_cm-1": 565, "symmetry": "Ag", "relative_intensity": null, "raman_active": true, "kinetic_energy": "C 50%, H 32%, O 18%", "motion": "bends C₂H₃O₃ groups"}, {"frequency_cm-1": 565, "symmetry": "Bu (⊥ b)", "relative_intensity": 0, "raman_active": false, "kinetic_energy": "C 45%, H 30%, O 26%", "motion": "bends C₂H₃O₃ groups"}, {"frequency_cm-1": 567, "symmetry": "Au (∥ b)", "relative_intensity": 0, "raman_active": false, "kinetic_energy": "C 49%, H 32%, O 18%", "motion": "bends C₂H₃O₃ groups"}, {"frequency_cm-1": 571, "symmetry": "Bg", "relative_intensity": null, "raman_active": true, "kinetic_energy": "C 49%, H 32%, O 19%", "motion": "bends C₂H₃O₃ groups"}, {"frequency_cm-1": 705, "symmetry": "Bu (⊥ b)", "relative_intensity": 6, "raman_active": false, "kinetic_energy": "O 48%, C 29%, H 22%", "motion": "bends C₂H₃O₃ groups"}, {"frequency_cm-1": 708, "symmetry": "Ag", "relative_intensity": null, "raman_active": true, "kinetic_energy": "O 52%, C 33%, H 16%", "motion": "bends C₂H₃O₃ groups"}, {"frequency_cm-1": 732, "symmetry": "Bg", "relative_intensity": null, "raman_active": true, "kinetic_energy": "O 52%, C 39%", "motion": "bends C₂H₃O₃ groups"}, {"frequency_cm-1": 741, "symmetry": "Au (∥ b)", "relative_intensity": 0, "raman_active": false, "kinetic_energy": "O 52%, C 39%", "motion": "bends C₂H₃O₃ groups"}, {"frequency_cm-1": 817, "symmetry": "Au (∥ b)", "relative_intensity": 3, "raman_active": false, "kinetic_energy": "H 85%", "motion": "bends C₂H₃O₃ groups"}, {"frequency_cm-1": 842, "symmetry": "Bg", "relative_intensity": null, "raman_active": true, "kinetic_energy": "H 82%", "motion": "bends C₂H₃O₃ groups"}, {"frequency_cm-1": 842, "symmetry": "Bu (⊥ b)", "relative_intensity": 2, "raman_active": false, "kinetic_energy": "H 75%, C 16%", "motion": "bends C₂H₃O₃ groups"}, {"frequency_cm-1": 855, "symmetry": "Ag", "relative_intensity": null, "raman_active": true, "kinetic_energy": "H 78%", "motion": "bends C₂H₃O₃ groups"}, {"frequency_cm-1": 951, "symmetry": "Bg", "relative_intensity": null, "raman_active": true, "kinetic_energy": "O 49%, C 31%, H 19%"}, {"frequency_cm-1": 951, "symmetry": "Au (∥ b)", "relative_intensity": 0, "raman_active": false, "kinetic_energy": "O 49%, C 33%, H 18%"}, {"frequency_cm-1": 953, "symmetry": "Bu (⊥ b)", "relative_intensity": 0, "raman_active": false, "kinetic_energy": "O 54%, C 34%", "motion": "stretches C–C"}, {"frequency_cm-1": 958, "symmetry": "Ag", "relative_intensity": null, "raman_active": true, "kinetic_energy": "O 52%, C 32%, H 16%", "motion": "stretches C–C"}, {"frequency_cm-1": 1018, "symmetry": "Au (∥ b)", "relative_intensity": 0, "raman_active": false, "kinetic_energy": "C 55%, H 39%", "motion": "bends C₂H₃O₃ groups"}, {"frequency_cm-1": 1019, "symmetry": "Bg", "relative_intensity": null, "raman_active": true, "kinetic_energy": "C 55%, H 40%", "motion": "bends C₂H₃O₃ groups"}, {"frequency_cm-1": 1019, "symmetry": "Bu (⊥ b)", "relative_intensity": 0, "raman_active": false, "kinetic_energy": "C 55%, H 39%", "motion": "bends C₂H₃O₃ groups"}, {"frequency_cm-1": 1023, "symmetry": "Ag", "relative_intensity": null, "raman_active": true, "kinetic_energy": "C 56%, H 37%", "motion": "bends C₂H₃O₃ groups"}, {"frequency_cm-1": 1056, "symmetry": "Ag", "relative_intensity": null, "raman_active": true, "kinetic_energy": "C 54%, O 38%", "motion": "stretches C–O"}, {"frequency_cm-1": 1061, "symmetry": "Bu (⊥ b)", "relative_intensity": 6, "raman_active": false, "kinetic_energy": "C 53%, O 41%", "motion": "stretches C–O"}, {"frequency_cm-1": 1066, "symmetry": "Bg", "relative_intensity": null, "raman_active": true, "kinetic_energy": "C 52%, O 40%", "motion": "stretches C–O"}, {"frequency_cm-1": 1073, "symmetry": "Au (∥ b)", "relative_intensity": 2, "raman_active": false, "kinetic_energy": "C 54%, O 38%", "motion": "stretches C–O"}, {"frequency_cm-1": 1258, "symmetry": "Bg", "relative_intensity": null, "raman_active": true, "kinetic_energy": "H 92%", "motion": "bends C₂H₃O₃ groups"}, {"frequency_cm-1": 1260, "symmetry": "Au (∥ b)", "relative_intensity": 1, "raman_active": false, "kinetic_energy": "H 92%", "motion": "bends C₂H₃O₃ groups"}, {"frequency_cm-1": 1261, "symmetry": "Ag", "relative_intensity": null, "raman_active": true, "kinetic_energy": "H 93%", "motion": "bends C₂H₃O₃ groups"}, {"frequency_cm-1": 1271, "symmetry": "Bu (⊥ b)", "relative_intensity": 2, "raman_active": false, "kinetic_energy": "H 92%", "motion": "bends C₂H₃O₃ groups"}, {"frequency_cm-1": 1307, "symmetry": "Bu (⊥ b)", "relative_intensity": 9, "raman_active": false, "kinetic_energy": "H 86%", "motion": "bends C₂H₃O₃ groups"}, {"frequency_cm-1": 1311, "symmetry": "Au (∥ b)", "relative_intensity": 2, "raman_active": false, "kinetic_energy": "H 85%", "motion": "bends C₂H₃O₃ groups"}, {"frequency_cm-1": 1312, "symmetry": "Ag", "relative_intensity": null, "raman_active": true, "kinetic_energy": "H 82%", "motion": "bends C₂H₃O₃ groups"}, {"frequency_cm-1": 1330, "symmetry": "Bg", "relative_intensity": null, "raman_active": true, "kinetic_energy": "H 87%", "motion": "bends C₂H₃O₃ groups"}, {"frequency_cm-1": 1396, "symmetry": "Au (∥ b)", "relative_intensity": 2, "raman_active": false, "kinetic_energy": "C 35%, H 34%, O 31%", "motion": "stretches C–O symmetrically"}, {"frequency_cm-1": 1407, "symmetry": "Ag", "relative_intensity": null, "raman_active": true, "kinetic_energy": "H 47%, C 28%, O 24%", "motion": "bends C₂H₃O₃ groups"}, {"frequency_cm-1": 1408, "symmetry": "Bg", "relative_intensity": null, "raman_active": true, "kinetic_energy": "H 49%, C 26%, O 25%", "motion": "bends C₂H₃O₃ groups"}, {"frequency_cm-1": 1413, "symmetry": "Bu (⊥ b)", "relative_intensity": 4, "raman_active": false, "kinetic_energy": "H 40%, C 34%, O 26%"}, {"frequency_cm-1": 1429, "symmetry": "Ag", "relative_intensity": null, "raman_active": true, "kinetic_energy": "H 76%, C 20%", "motion": "bends C₂H₃O₃ groups"}, {"frequency_cm-1": 1435, "symmetry": "Au (∥ b)", "relative_intensity": 0, "raman_active": false, "kinetic_energy": "H 87%", "motion": "bends C₂H₃O₃ groups"}, {"frequency_cm-1": 1435, "symmetry": "Bu (⊥ b)", "relative_intensity": 6, "raman_active": false, "kinetic_energy": "H 84%", "motion": "bends C₂H₃O₃ groups"}, {"frequency_cm-1": 1439, "symmetry": "Bg", "relative_intensity": null, "raman_active": true, "kinetic_energy": "H 76%, C 19%", "motion": "bends C₂H₃O₃ groups"}, {"frequency_cm-1": 1476, "symmetry": "Bu (⊥ b)", "relative_intensity": 6, "raman_active": false, "kinetic_energy": "H 49%, C 36%"}, {"frequency_cm-1": 1479, "symmetry": "Ag", "relative_intensity": null, "raman_active": true, "kinetic_energy": "H 51%, C 35%", "motion": "bends C₂H₃O₃ groups"}, {"frequency_cm-1": 1484, "symmetry": "Bg", "relative_intensity": null, "raman_active": true, "kinetic_energy": "H 49%, C 37%"}, {"frequency_cm-1": 1488, "symmetry": "Au (∥ b)", "relative_intensity": 0, "raman_active": false, "kinetic_energy": "H 50%, C 36%", "motion": "bends C₂H₃O₃ groups"}, {"frequency_cm-1": 1552, "symmetry": "Ag", "relative_intensity": null, "raman_active": true, "kinetic_energy": "C 69%, O 24%", "motion": "stretches C–O antisymmetrically"}, {"frequency_cm-1": 1581, "symmetry": "Au (∥ b)", "relative_intensity": 18, "raman_active": false, "kinetic_energy": "C 68%, O 25%", "motion": "stretches C–O antisymmetrically"}, {"frequency_cm-1": 1588, "symmetry": "Bu (⊥ b)", "relative_intensity": 34, "raman_active": false, "kinetic_energy": "C 70%, O 25%", "motion": "stretches C–O antisymmetrically"}, {"frequency_cm-1": 1659, "symmetry": "Bg", "relative_intensity": null, "raman_active": true, "kinetic_energy": "C 69%, O 28%", "motion": "stretches C–O antisymmetrically"}, {"frequency_cm-1": 3022, "symmetry": "Au (∥ b)", "relative_intensity": 1, "raman_active": false, "kinetic_energy": "H 95%", "motion": "stretches C–H symmetrically"}, {"frequency_cm-1": 3022, "symmetry": "Bu (⊥ b)", "relative_intensity": 4, "raman_active": false, "kinetic_energy": "H 95%", "motion": "stretches C–H symmetrically"}, {"frequency_cm-1": 3024, "symmetry": "Ag", "relative_intensity": null, "raman_active": true, "kinetic_energy": "H 95%", "motion": "stretches C–H symmetrically"}, {"frequency_cm-1": 3025, "symmetry": "Bg", "relative_intensity": null, "raman_active": true, "kinetic_energy": "H 95%", "motion": "stretches C–H symmetrically"}, {"frequency_cm-1": 3082, "symmetry": "Au (∥ b)", "relative_intensity": 0, "raman_active": false, "kinetic_energy": "H 91%", "motion": "stretches C–H antisymmetrically"}, {"frequency_cm-1": 3082, "symmetry": "Bu (⊥ b)", "relative_intensity": 1, "raman_active": false, "kinetic_energy": "H 91%", "motion": "stretches C–H antisymmetrically"}, {"frequency_cm-1": 3082, "symmetry": "Ag", "relative_intensity": null, "raman_active": true, "kinetic_energy": "H 91%", "motion": "stretches C–H antisymmetrically"}, {"frequency_cm-1": 3083, "symmetry": "Bg", "relative_intensity": null, "raman_active": true, "kinetic_energy": "H 91%", "motion": "stretches C–H antisymmetrically"}, {"frequency_cm-1": 3150, "symmetry": "Ag", "relative_intensity": null, "raman_active": true, "kinetic_energy": "H 93%", "motion": "stretches O–H"}, {"frequency_cm-1": 3163, "symmetry": "Bu (⊥ b)", "relative_intensity": 100, "raman_active": false, "kinetic_energy": "H 93%", "motion": "stretches O–H"}, {"frequency_cm-1": 3172, "symmetry": "Bg", "relative_intensity": null, "raman_active": true, "kinetic_energy": "H 93%", "motion": "stretches O–H"}, {"frequency_cm-1": 3189, "symmetry": "Au (∥ b)", "relative_intensity": 3, "raman_active": false, "kinetic_energy": "H 93%", "motion": "stretches O–H"}]}, "ground_state": {"method": "r²SCAN+U+rVV10", "program": "dft", "energy_above_hull_meV_per_atom": 152, "magnetic_order": "antiferromagnetic"}, "notes_on_the_results": {"notes": ["The Born charges, as means over directions and each element's atoms, are 2.22 for Co, 0.29 for H, 1.02 for C and −1.34 for O. A line's dipole needn't follow from the mean Born charges, since their principal values run from 1.45 to 2.76 for Co, from −0.07 to 1.57 for H, from −0.32 to 3.15 for C and from −2.64 to −0.61 for O.", "The remaining notes are on the crystal's structure and ground state.", "The crystal's relaxation moved far from the starting structure.", "Its volume ends 13% smaller and its cell's b ends 13% shorter than in the measured structure from which it began. The calculation leaves out thermal and zero-point expansion."]}, "run_times": {"this_property": ["r²SCAN+U+rVV10 finite-difference Γ-point phonons with their ground state (34 atoms, 36 k-points, spin-polarised): 31 min on 16 vCPUs (Intel Xeon).", "r²SCAN+U+rVV10 single point with Berry-phase polarisation, 52 runs (34 atoms, 60 k-points, spin-polarised): 16 to 84 s each on 16 vCPUs, summing to 39 min.", "HSE06 single point (34 atoms, 12 k-points, spin-polarised): 69 s on 16 vCPUs (Intel Xeon).", "HSE06 DFPT permittivity and Born charges with their ground state (34 atoms, 12 k-points, further k-points of its own for the field's response, spin-polarised): 3.5 min on 32 vCPUs (Intel Xeon).", "Together these used 21 vCPU-hours."]}}